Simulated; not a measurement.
{"formula": "VN", "space_group": "Fm-3m", "property": "dilute substitutional solute", "of": {"solute": "O", "on_the_site_of": "N"}, "method": {"name": "r²SCAN supercell, relaxed in a fixed cell and corrected for its strain", "program": "dft", "known_error": "In pure non-magnetic metals, plain r²SCAN missed 22 measured heats of solution by 0.13 eV on average and up to 0.5, 32 changes of volume by 0.6 Å³ and up to 3.8, with transition metals' the worst, and 18 bindings with a vacancy by 0.07 eV and up to 0.2, and all three heats at saturation were 0.3 to 0.7 eV too high; no compound was checked; no magnet was checked in this functional."}, "notes": ["One atom of O took the place of one of N in an antiferromagnetic supercell of 88 atoms that repeats every 9.7 Å, and the atoms were relaxed in the fixed cell.", "No site between the atoms was calculated. Each relaxation kept its starting symmetry, so a lower form with less would have been missed. Zero-point motion and the entropy of vibrations are left out.", "The remaining notes are on the crystal's structure and ground state.", "A real form can lie above another if it is made at high pressure or temperature. DFT can also misrank two forms, as r²SCAN puts rutile above anatase, and hcp Co above bcc.", "r²SCAN can give a metal moments that are too large, or that the real one lacks, and can choose the wrong order."], "caution": "The crystal's structure or ground state is in some doubt; see the notes after the results.", "values": {"replaces": "N", "heat_of_solution_from_its_element_eV": -3.62, "chemical_potential_of_the_replaced_atom_for_that_heat_from_its_element_eV": -1.58, "heat_of_solution_at_saturation_eV": 1.17, "change_of_volume_Å3_per_solute_atom": 1.7}, "structure": {"cell": {"a": 4.148}, "sites": [["V", "4a", 0, 0, 0], ["N", "4b", 0.5, 0.5, 0.5]], "relaxed_in": "r²SCAN", "starting_structure": "a measured one from the Crystallography Open Database"}, "ground_state": {"method": "r²SCAN", "program": "dft", "energy_above_hull_meV_per_atom": 132, "magnetic_order": "antiferromagnetic"}, "notes_on_the_results": {"notes": ["Its heat of solution on N is −3.62 eV, counted from O₂ molecules, so dissolving it gives off heat. That is for the growth of the host that favours the solute most, with a chemical potential, counted from the element at 0 K, of −1.58 eV for N, in equilibrium with solid V₃N₂ (structure by analogy). At saturation the heat on N is 1.17 eV, with chemical potentials, counted from the elements at 0 K, of −4.78 eV for O and −1.58 eV for N, in equilibrium with solid V₈ON₇ from our own calculations. The higher that is, the less dissolves there. The other elements' sites weren't calculated, and may be cheaper.", "Relaxing moves the nearest atoms: 6 V by 0.10 Å outwards on average. By the cell's stress and the host's bulk modulus, each atom of O would swell the crystal by 1.7 Å³, or 19% of a mean atom's volume. The O has next to no moment.", "The remaining notes are on the crystal's structure and ground state.", "The crystal lies 132 meV per atom above another structure of this formula, one from the Materials Project in space group P-6m2.", "In its magnetic order, a distortion strains the crystal by up to 2.0%, which is averaged out in the structure that is given."]}, "run_times": {"this_property": ["Choice of a supercell: 2 s on 16 vCPUs (AMD EPYC).", "r²SCAN single point, 4 runs (spin-polarised): from 24 s (4 atoms, 4,620 k-points) to 8.0 min (88 atoms, 210 k-points) on 16 vCPUs (AMD EPYC), summing to 9.4 min.", "r²SCAN relaxation in a fixed cell, 2 runs (88 atoms, 3×3×3 k-mesh, spin-polarised): 1.9 min (6 steps) and 1.9 min (5 steps) on 16 vCPUs (AMD EPYC).", "Together these used 3.5 vCPU-hours.", "Its runs, timed or not, include those on the perfect crystal, but not any shared ones behind its elements' energies and its competing phases."]}}